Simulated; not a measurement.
{"formula": "ThOs2Si2", "space_group": "I4/mmm", "property": "phonon-limited electrical resistivity", "method": {"name": "An attempt at harmonic phonons and their coupling to the electrons by linear response in PBEsol, with spin–orbit coupling, and then at the Boltzmann equation, whose result our own script scales to the converged plasma energy", "program": "dft"}, "notes": ["The second relaxation has no spin–orbit coupling.", "It's in PBEsol since we don't run r²SCAN's linear response with spin–orbit coupling."], "caution": "Some of these results are doubtful; see the notes after them.", "values": {"resistivity_300K_microohm_cm": null}, "structure": {"cell": {"a": 4.224, "c": 9.762}, "sites": [["Th", "2a", 0, 0, 0], ["Os", "4d", 0, 0.5, 0.25], ["Si", "4e", 0, 0, 0.3677]], "relaxed_in": "r²SCAN", "starting_structure": "a calculated one from the Materials Project"}, "ground_state": {"method": "r²SCAN", "program": "dft", "energy_above_hull_meV_per_atom": 0, "magnetic_order": "none"}, "notes_on_the_results": {"notes": ["No value is given. Its Fermi surface has features that are too fine for the mesh. There were 2 runs, in which the phonons' mesh, the k-points and the Fermi surface's mesh stood for supercells of the following widths. At 12, 36 and 95 Å, the Fermi surface wasn't well resolved, and λ was 0.40. At 12, 36 and 142 Å, the same happened. No larger mesh was tried, by our limits on a calculation's memory and time.", "The run's numbers follow all the same. They may be far off.", "The DFT code relaxed the crystal again in PBEsol, where its volume is 2.0% smaller. Linear response gave its harmonic phonons and their coupling to the electrons, with spin–orbit coupling, on a mesh that stands for a supercell 12 Å wide. The electrons' smearing of 0.4 eV, with which the phonons were calculated, can hide a weak charge-density wave. For the sums over the Fermi surface, the phonons and their coupling were interpolated onto a much denser mesh.", "By the Boltzmann equation, phonons give a perfect crystal 24.7 μΩ cm at 300 K, as the inverse of its mean conductivity. It is 30.2 in the plane of a and b, and 18.1 along c.", "Carriers, in PBEsol: a plasma energy of 3.95 eV, 0.59 states per eV per atom at the Fermi level, and a root mean square speed of 0.42 × 10⁶ m/s. The plasma energy is a root mean square over directions. It is 3.55 in the plane of a and b, and 4.63 along c. The density of states is averaged over much less than 0.1 eV, and a mean over that range differs from it.", "Scattering: λ = 0.40, and λ_tr = 0.41 with each collision counted by how much it turns the current. Half of λ_tr comes from phonons under 12.8 meV. The lifetime, by Drude's formula, is 12.7 fs.", "In μΩ cm, the resistivity is 1207 λ_tr over the square of the plasma energy in eV, times 0.94 for how fully 300 K excites the phonons, and times 0.82 for the rest: the current favours the states that scatter least, and the bands change within kT of the Fermi level. With only the temperature and the phonons' excitation changed, as in Ziman's formula, it rises by 0.370% per K at 300 K, and falls to 4.13 μΩ cm at 77 K, where that formula errs high. Half of the resistivity at 77 K comes from phonons under 11.3 meV.", "The mean free path, weighted by the current, is 6.69 nm. A square wire 8 nm wide along c, the best of three directions at right angles, would have 31.0 μΩ cm, if its walls scatter every electron diffusely. Wires in other directions may differ: in our two tests on cubic metals, they gave up to 7% more in NiAl, and about twice as much in ReO₃.", "By Drude's formula, the resistivity is scaled from the plasma energy on the Fermi surface's mesh to the converged one. The mean free path isn't scaled, and its change with the mesh isn't given. With an eighth of the points on the mesh for the Fermi surface, the resistivity comes out within 1%, and the wire's differs by under 1%. The density of states on the mesh for the Fermi surface is 14% above the converged one, so λ is probably about as much too high. The figure that is given for the states at the Fermi level is the converged one, and not the mesh's. These numbers are from the run at 12, 36 and 142 Å. At q = (0.5, 0, 0.5) in the reciprocal axes of the cell that is given, where a distortion would double the primitive cell, the phonons are merely interpolated, so an instability there could be missed."], "on_the_method": {"known_error": "In our tests on 16 heavy metals it gave 0.6 to 1.3 times the measured resistivities, and typically 0.85 times. Those runs had passed the checks that this one failed."}}, "run_times": {"this_property": ["PBEsol single point, 2 runs (5 atoms): 6 s (128 k-points) and 16 s (1,125 k-points) on 4 vCPUs (Intel Xeon).", "PBEsol relaxation (5 atoms, 512 k-points, 6 steps): 10 s on 4 vCPUs (Intel Xeon).", "PBEsol+SOC DFPT electron–phonon coupling with its ground state, Boltzmann resistivity and Eliashberg equations, 2 runs (5 atoms, 432 k-points, 16-point q-mesh): 2.6 h (27,648-point fine k- and q-mesh) and 2.6 h (8,192-point fine k- and q-mesh) on 60 vCPUs (Intel Xeon).", "Together these used 313 vCPU-hours."]}}